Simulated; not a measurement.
{"formula": "AgAu14Ga", "space_group": "Amm2", "property": "electric field gradients and quadrupole couplings", "method": {"name": "r²SCAN", "program": "dft", "known_error": "In our tests on 74 crystals, 83 quadrupole couplings of various elements lay typically 10% from the measured ones, and within 25% four times in five, though small ones can be far off."}, "notes": ["Spin–orbit coupling is left out, which can move the gradients at and beside Au. In our tests it moved some heavy elements' by next to nothing, and Bi's in Bi₂Se₃ by over half."], "caution": "Some of these results are doubtful; see the notes after them.", "structure": {"cell": {"a": 9.522, "b": 5.865, "c": 9.987}, "sites": [["Ag", "2a", 0, 0, 0], ["Au", "2b", 0.5, 0, 0.1627], ["Au", "2b", 0.5, 0, 0.6623], ["Au", "4c", 0.2452, 0, 0.3328], ["Au", "4c", 0.2507, 0, 0.8322], ["Au", "4d", 0, 0.2492, 0.7504], ["Au", "4e", 0.5, 0.2484, 0.4134], ["Au", "8f", 0.2453, 0.2485, 0.5808], ["Ga", "2a", 0, 0, 0.5031]], "relaxed_in": "r²SCAN", "starting_structure": "a calculated one from the Alexandria database"}, "values": {"sites": null}, "ground_state": {"method": "r²SCAN", "program": "dft", "energy_above_hull_meV_per_atom": 25, "magnetic_order": "none"}, "notes_on_the_results": {"notes": ["The gradients are for atoms at rest. Vzz is the tensor's principal value of largest size, in 10²¹ V/m², and η its asymmetry. C_Q is the size of eQVzz/h, for ¹⁹⁷Au, which has spin 3/2 and Q = +547 mb (Stone, IAEA, INDC(NDS)-0833, 2021). A site's number counts its element's sites in the structure's order. None is given as a value, since a gradient at Au didn't settle.", "At Au1, Vzz = +2.80 along a and η = 0.18, so ¹⁹⁷Au has C_Q = 37.0 MHz and its NQR line at 18.6 MHz. A coarser mesh of k-points changes it by 24%.", "At Au2, Vzz = +2.80 along a and η = 0.06, so ¹⁹⁷Au has C_Q = 37.1 MHz and its NQR line at 18.6 MHz. A coarser mesh of k-points changes it by 16%.", "At Au3, Vzz = +5.83 along its bonds to Au and Ga and η = 0.27, so ¹⁹⁷Au has C_Q = 77.1 MHz and its NQR line at 39.0 MHz.", "At Au4, Vzz = +2.62 along its bonds to Ag and Au and η = 0.03, so ¹⁹⁷Au has C_Q = 34.7 MHz and its NQR line at 17.4 MHz. A coarser mesh of k-points changes it by 14%.", "At Au5, Vzz = +9.61 at 14° to its shortest bond (to Ga) and η = 0.57, so ¹⁹⁷Au has C_Q = 127 MHz and its NQR line at 66.9 MHz. A coarser mesh of k-points changes it by 6%.", "The gradient at Au6 didn't settle, since its Vzz of about +1.06 changes by 0.42 on a coarser mesh of k-points.", "At Au7, Vzz = +5.88 at 15° to its shortest bond (to Ga) and η = 0.62, so ¹⁹⁷Au has C_Q = 77.8 MHz and its NQR line at 41.4 MHz. A coarser mesh of k-points changes it by 5%.", "By Löwdin's projections, Au3's d orbitals hold 9.76 electrons, and dxy + dx²−y² − (dxz + dyz)/2 − dz² is +0.02, with z along the axis of Vzz; Au5's d orbitals hold 9.74 electrons, and dxy + dx²−y² − (dxz + dyz)/2 − dz² is +0.04, with z along the axis of Vzz; Au7's d orbitals hold 9.76 electrons, and dxy + dx²−y² − (dxz + dyz)/2 − dz² is +0.02, with z along the axis of Vzz. These counts move charge from anions to cations, so they compare only between sites with like neighbours, and to about 0.03 electron. A positive imbalance makes Vzz more positive, but uneven p orbitals, which aren't counted, often outweigh it.", "Vzz at other sites: Ag +3.69, Ga −0.58.", "At another element's site that isn't called unsure, a coarser mesh of k-points may change the gradient by up to a quarter, or by 0.04 × 10²¹ V/m² where it is small."]}, "run_times": {"this_property": ["r²SCAN single point with electric field gradients, 2 runs (16 atoms, 800 eV cutoff): 1.7 min (336 k-points) and 3.3 min (847 k-points) on 16 vCPUs (Intel Xeon).", "r²SCAN single point (16 atoms, 768 k-points): 2.5 min on 16 vCPUs (Intel Xeon).", "Together these used 2.0 vCPU-hours."]}}